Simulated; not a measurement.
{"formula": "Y4SnSbN", "space_group": "Cmcm", "property": "plasma frequency and Fermi velocity", "method": {"name": "r²SCAN+rVV10", "program": "The DFT code and BoltzTraP2 26.3.1", "known_error": "In our tests on 28 metals, its plasma frequencies missed the measured ones by 13% in the median and were mostly too high, most of all in the magnets Fe and FeSn, at 1.7 and 2.6 times the measured."}, "notes": ["BoltzTraP2 interpolated the bands from 268 irreducible k-points. The sums over the Fermi surface are at 300 K, without spin–orbit coupling. The plasma frequency is Drude's, unscreened. All electrons are taken to have one mean free path λ, which isn't calculated. Correlations that make electrons heavier are left out.", "These are the figures of the magnetic order that is given, and can change much with that order."], "caution": "The crystal's structure or ground state is in some doubt; see the notes after the results.", "structure": {"cell": {"a": 6.548, "b": 16.069, "c": 6.55}, "sites": [["Y", "4c", 0, 0.0863, 0.25], ["Y", "4c", 0, 0.4146, 0.25], ["Y", "8d", 0.25, 0.25, 0], ["Sn", "4c", 0, 0.608, 0.25], ["Sb", "4c", 0, 0.8915, 0.25], ["N", "4c", 0, 0.2498, 0.25]], "relaxed_in": "r²SCAN+rVV10", "starting_structure": "a calculated one from the Alexandria database"}, "values": {"plasma_frequency_eV": 2.51, "rms_fermi_velocity_1e5_m_per_s": 3.7, "resistivity_times_mean_free_path_1e-16_ohm_m2": 30.6, "lowest_plasma_frequency_eV": 2.19, "highest_plasma_frequency_eV": 2.67, "resistivity_times_mean_free_path_along_best_axis_1e-16_ohm_m2": 28.1, "resistivity_times_mean_free_path_along_worst_axis_1e-16_ohm_m2": 36.5, "spin_polarisation_of_current_percent": 33}, "ground_state": {"method": "r²SCAN+rVV10", "program": "dft", "energy_above_hull_meV_per_atom": 82, "magnetic_order": "ferromagnetic"}, "notes_on_the_results": {"notes": ["The plasma frequency is 2.67 eV along c, 2.64 along a and 2.19 along b, with a root mean square of 2.51.", "The resistivity times λ is 28.1 × 10⁻¹⁶ Ω m² along c, 28.5 along a and 36.5 along b, with a harmonic mean of 30.6.", "The mean plasma frequency is 2.05 eV for the majority spin and 1.45 eV for the minority spin, which add in squares. In these sums the two spins have 0.27 and 0.16 states per eV and atom, with root-mean-square velocities of 3.81 and 3.51 × 10⁵ m/s. With one relaxation time, the current's spin polarisation is 33%, in favour of the majority spin.", "The remaining notes are on the crystal's structure and ground state.", "DFT often gives a metal weak moments that the real one lacks, so this one's may not be real."]}, "run_times": {"this_property": ["r²SCAN+rVV10 single point with band energies, 5 runs (14 atoms, 270 k-points, spin-polarised): from 24 s (bands at 112 k-points) to 2.2 min (bands at 268 k-points) on 16 vCPUs, summing to 5.4 min.", "BoltzTraP2, band interpolation and Boltzmann transport, 3 runs (14 atoms, 17 bands): from 7 s (42 irreducible k-points) to 8 s (268 irreducible k-points) on 4 vCPUs (AMD EPYC), summing to 23 s.", "Together these used 88 vCPU-minutes."]}}